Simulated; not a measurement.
{"formula": "Li3CuNp2S6", "space_group": "C2/m", "property": "magnetic ground state among collinear orders", "method": {"name": "r²SCAN", "program": "dft", "known_error": "On compounds of Ce, Yb and the actinides in our tests, it told rightly whether a magnet has a net moment or is an antiferromagnet in 29 of 41, and gave moments to 30 of 43 that have no magnetic order."}, "notes": ["The moments are spins alone, and a site's is that within a sphere whose radius is about 0.4 of its atom's shortest bond.", "A label such as S2 counts that element's sites, in the structure's order.", "The values with spin–orbit coupling rest on a further run, with no atom moved and the spins started along c. All the others leave it out. A small change in an actinide's spin doesn't show that the coupling matters little.", "A partly filled 5f shell has several states in r²SCAN, and a calculation can end in one that is up to 0.1 eV per atom above the lowest, with another gap and another ranking of the magnetic orders.", "The moments on neptunium are the spins alone, without the orbital moment, which opposes the spin and is usually as large or larger. The real moments on neptunium, and their order, may be quite different, or they may vanish.", "The fillings of the 5f orbitals in these states weren't compared, so some of the difference between them may not be a coupling of the spins.", "r²SCAN puts the filled 5f levels of neptunium too high and the empty ones too low, so the real gap may be much wider than r²SCAN's."], "caution": "Some of these results are doubtful; see the notes after them.", "structure": {"cell": {"a": 6.622, "b": 11.435, "c": 6.542, "beta": 109.67}, "sites": [["Li", "2a", 0, 0, 0], ["Li", "4g", 0, 0.3371, 0], ["Cu", "2d", 0, 0.5, 0.5], ["Np", "4h", 0, 0.1669, 0.5], ["S", "4i", 0.2514, 0, 0.7499], ["S", "8j", 0.2476, 0.3352, 0.7478]], "relaxed_in": "r²SCAN", "starting_structure": "a calculated one from the Alexandria database"}, "values": {"magnetic_order": "antiferromagnetic", "kind_of_order_is_decided_in_this_method": true, "net_moment_μB_per_formula_unit": 0.0, "site_moments_μB": {"Np": [2.93, -2.93], "S2": [0.05, -0.05, 0.0]}, "with_spin_orbit": {"sizes_of_spin_moments_μB": {"Np": 2.76}}, "without_it_on_the_same_k_points": {"sizes_of_spin_moments_μB": {"Np": 2.93}}, "list_of_orders": [{"order": "the ground state's order (spins opposed in 2/3 of the Np–Np pairs at 3.81 Å and 1/4 at 6.53 Å)", "energy_meV_per_magnetic_atom": -124}, {"order": "spins opposed in 2/3 of the Np–Np pairs at 3.81 Å and 3/4 at 6.53 Å", "energy_meV_per_magnetic_atom": -123}, {"order": "spins opposed in all of the Np–Np pairs at 3.81 Å and half at 6.53 Å", "energy_meV_per_magnetic_atom": -119}, {"order": "spins opposed in 2/3 of the Np–Np pairs at 3.81 Å and half at 6.53 Å", "energy_meV_per_magnetic_atom": -8.4}, {"order": "parallel spins", "energy_meV_per_magnetic_atom": 0}]}, "ground_state": {"method": "r²SCAN", "program": "dft", "energy_above_hull_meV_per_atom": 60}, "notes_on_the_results": {"notes": ["By their coarse meshes of k-points, the list's energies can be several meV off.", "Spins are opposed in 2/3 of the Np–Np pairs at 3.82 Å. The spins form (110) layers 1.8 to 3.6 Å apart, two up and two down.", "This is the lowest state found from 12 collinear starts. The list's distances and energies, per Np, are from rougher runs with fewer k-points, on the structure relaxed from parallel spins. With the two compared states relaxed and with the full k-points, this state lies 126 meV per Np below parallel spins. The list leaves out further states, from +4.1 up. In the list, the state at 0 is a metal."]}}